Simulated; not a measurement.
{"formula": "Ca2Au2Al6Si3", "space_group": "I4mm", "property": "relaxed structure and formation energy", "method": {"name": "r²SCAN", "program": "our DFT code", "known_error": "On alloys and other crystals with few anions or none in our tests, it missed measured formation enthalpies by 0.05 eV per atom and volumes by 1.5% on average. Its competing phases and elements may have used any of our builds. Put on one zero, their energies agreed within 0.13 meV per atom in nine of ten, but about one magnetic run in fifty ended in another state."}, "notes": ["A learned potential took the relaxation's first steps, and DFT finished it. No distortion of lower symmetry was looked for, except any that an order of spins or orbitals brings, so the crystal may be unstable against one.", "The values with spin–orbit coupling rest on a further run, with no atom moved. All the others leave it out. In our tests on six compounds, our DFT code and VASP differed by 0.01 eV per atom on average in the coupling's effect on the formation energy.", "The hull is built from a list of measured and predicted phases of these elements, in the same method. Most of those were relaxed by a learned potential and then loosely by DFT, which in a few left the potential's cell as it was.", "In our tests the cohesive energies of 22 transition metals missed by 0.4 eV per atom on average, and a compound carries its elements' errors in proportion.", "The states at the Fermi level are averaged over about 0.1 eV.", "A label such as Ca1 counts that element's sites, in the structure's order.", "The formation energy is relative to fcc Ca, fcc Au, fcc Al and diamond Si.", "Our list of phases has no other structure of this formula, so none was compared."], "values": {"formation_energy_eV_per_atom": -0.429, "energy_above_hull_meV_per_atom": 57, "cohesive_energy_eV_per_atom": 4.01, "band_gap_eV": 0.0, "states_at_fermi_level_per_eV_per_atom": 0.29, "unenhanced_sommerfeld_coefficient_mJ_per_K2_per_mol_of_atoms": 0.68, "density_g_per_cm3": 4.87, "volume_Å3_per_atom": 18.9, "magnetic_order": "none", "formation_energy_with_spin_orbit_eV_per_atom": -0.448, "band_gap_with_spin_orbit_eV": 0.0, "states_at_fermi_level_with_spin_orbit_per_eV_per_atom": 0.29, "dimensions_of_bonding": 3, "is_polar": true, "nearest_neighbours_Å": {"Si–Si": 2.41, "Au–Si": 2.47, "Au–Al": 2.54, "Al–Si": 2.55, "Ca–Si": 3.18, "Ca–Au": 3.22}, "neighbours": {"Ca1": "8 Si (4 at 3.18 and 4 at 3.29 Å) and 8 Al (4 at 3.33 and 4 at 3.50 Å)", "Ca2": "4 Au at 3.22 Å, 4 Si at 3.26 Å and 8 Al (4 at 3.39 and 4 at 3.45 Å)", "Au1": "8 Al (4 at 2.54 and 4 at 2.63 Å) [cube]", "Au2": "1 Si at 2.47 Å, 4 Al at 2.58 Å and 4 Ca at 3.22 Å", "Al1": "2 Au at 2.54 Å, 2 Si at 2.60 Å, 5 Al (1 at 2.96 and 4 at 3.00 Å) and 2 Ca at 3.33 Å", "Al2": "4 Au (2 at 2.58 and 2 at 2.63 Å), 5 Al (1 at 2.96 and 4 at 3.00 Å) and 2 Ca at 3.39 Å", "Al3": "4 Si (2 at 2.55 and 2 at 2.56 Å), 4 Al at 3.00 Å and 4 Ca (2 at 3.45 and 2 at 3.50 Å)", "Si1 and Si2": "1 Si at 2.41 Å, 4 Al at 2.56 to 2.60 Å and 4 Ca at 3.18 to 3.29 Å", "Si3": "1 Au at 2.47 Å, 4 Al at 2.55 Å and 4 Ca at 3.26 Å"}, "lowest_mixture_of_other_formulas": [{"formula": "CaAu2Al4Si", "space_group": "P4/nmm", "share_of_atoms": 0.615, "formation_energy_eV_per_atom": -0.569, "structure_is_by_analogy": true}, {"formula": "CaAl2Si2", "space_group": "P-3m1", "share_of_atoms": 0.385, "formation_energy_eV_per_atom": -0.356, "structure_is_from": "the Materials Project"}], "energy_above_that_mixture_meV_per_atom": 57}, "structure": {"cell": {"a": 4.237, "c": 27.371}, "sites": [["Ca", "2a", 0, 0, 0], ["Ca", "2a", 0, 0, 0.2987], ["Au", "2a", 0, 0, 0.1449], ["Au", "2a", 0, 0, 0.7559], ["Al", "4b", 0, 0.5, 0.0936], ["Al", "4b", 0, 0.5, 0.2018], ["Al", "4b", 0, 0.5, 0.3982], ["Si", "2a", 0, 0, 0.4506], ["Si", "2a", 0, 0, 0.5387], ["Si", "2a", 0, 0, 0.8461]], "relaxed_in": "r²SCAN", "before_relaxation": {"source": "a calculated one, made by putting other elements into a structure from the Materials Project or the Crystallography Open Database and relaxing it with the learned potential PET-OMat", "space_group": "I4mm", "cell": {"a": 4.252, "c": 27.584}, "sites": [["Ca", "2a", 0, 0, 0], ["Ca", "2a", 0, 0, 0.3018], ["Au", "2a", 0, 0, 0.1469], ["Au", "2a", 0, 0, 0.7582], ["Al", "4b", 0, 0.5, 0.0945], ["Al", "4b", 0, 0.5, 0.2042], ["Al", "4b", 0, 0.5, 0.4018], ["Si", "2a", 0, 0, 0.4534], ["Si", "2a", 0, 0, 0.5409], ["Si", "2a", 0, 0, 0.849]]}}, "notes_on_the_results": {"notes": ["No moments survive from a start with parallel spins.", "Its electrons could fill whole bands, but these overlap the next by at least 1.10 eV."]}, "run_times": {"relaxation_and_ground_state": ["The learned potential PET-MAD, first guess at the structure, which DFT may not use (13 atoms): 14 s on 4 vCPUs (AMD EPYC).", "Our DFT code, r²SCAN single point, 4 runs (13 atoms): from 11 s (144 k-points, light settings) to 32 s (49 k-points, spin-polarised) on 4 vCPUs, summing to 85 s.", "Our DFT code, r²SCAN relaxation (13 atoms, 144 k-points, 5 steps): 12 s on 16 vCPUs (AMD EPYC).", "Our DFT code, r²SCAN single point with band energies (13 atoms, 243 k-points, bands at 106 k-points): 14 s on 16 vCPUs (AMD EPYC).", "Our DFT code, r²SCAN single point with density of states (13 atoms, 147 k-points, 1,176-point k-mesh for the density of states): 9 s on 16 vCPUs (AMD EPYC).", "Our DFT code, r²SCAN+SOC single point with density of states (13 atoms, 147 k-points, 1,176-point k-mesh for the density of states): 36 s on 16 vCPUs (AMD EPYC).", "Together these used 26 vCPU-minutes."]}}